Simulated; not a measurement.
{"formula": "BaHgS2", "space_group": "Pmc2_1", "property": "an insulator's band gap by Slater's half-occupation idea, a semilocal stand-in for GW", "method": {"name": "the DFT-1/2 method, starting from the crystal as relaxed in r²SCAN+rVV10", "program": "VASP 6.6.1; Quantum ESPRESSO 7.5 for the free atoms' tabulated potentials", "run_in": "PBEsol-1/2", "in_general": "Ferreira, Marques and Teles's method (2008) adds to PBEsol the change in an atom's potential on losing half an electron, cut off to give the widest gap. It is self-consistent, without spin–orbit coupling. Against Tran and Blaha's measured gaps (2017), ours average 0.3 eV too wide for 32 semiconductors (at worst 1.0), and too narrow for five wide-gap oxides (0.5), seven wide-gap halides (1.0), and copper(I) oxide and halides (0.9). Quantum ESPRESSO's atomic code gives that change in the potential, and VASP the levels. Our own scripts trim the change, add it to the PAW data, choose the shells and radii, and find the band edges.", "caveats": ["Its base functional and its rule for d shells were kept here partly because the alternatives overshot measured gaps further, and this crystal may have been among those compared."]}, "caution": "Some of these results are doubtful; see the notes after them.", "values": {"band_gap_in_PBEsol-1/2_in_eV": 1.85, "excess_of_the_least_direct_gap_over_the_band_gap_in_PBEsol-1/2_in_eV": 0.04}, "structure": {"cell": {"a": 4.218, "b": 14.363, "c": 7.337}, "sites": [["Ba", "2a", 0, 0.1015, 0], ["Ba", "2a", 0, 0.3911, 0.3221], ["Hg", "2b", 0.5, 0.142, 0.5035], ["Hg", "2b", 0.5, 0.3523, 0.8395], ["S", "2a", 0, 0.2234, 0.6155], ["S", "2b", 0.5, 0.0159, 0.2745], ["S", "2b", 0.5, 0.262, 0.1067], ["S", "2b", 0.5, 0.4688, 0.6142]], "relaxed_in": "r²SCAN+rVV10", "starting_structure": "a measured one from the Crystallography Open Database"}, "notes_on_the_results": {"notes": ["Band gap in PBEsol-1/2, by VASP, on the structure that r²SCAN+rVV10 gave: 1.85 eV, indirect, from a point near k = (0.09, 0, 0) to the zone-boundary point k = (0, 0.5, 0). At their nearest, the two edges' k-points lie 0.26 Å⁻¹ apart. The least direct gap is 1.89 eV, at the zone-boundary point k = (0, 0.5, 0). Here k is in the reciprocal axes of the conventional cell.", "In plain PBEsol, the valence top's projection on the atoms' orbitals is 80% S p and 13% Hg d. Half an electron was taken from S 3p.", "The radius was scanned on a coarser k-mesh, where plain PBEsol gives a gap of 1.13 eV. With S 3p's potential cut off at 1.57, 1.83 and 2.14 Å, the gap is 1.72, 1.85 and 1.78 eV, so 1.87 Å was taken, at the peak of a curve through those.", "With the correction, Hg 5d holds 23% of the top on that mesh, short of the quarter from which a shell is corrected. Correcting it too would give 2.08 eV there, in place of 1.85. That threshold is only a convention, and a like crystal may fall on its other side.", "With the correction, the projection is 69% S p and 26% Hg d at the valence top, and 34% Hg s, 33% S p and 16% S s at the conduction bottom. Only 57% of the bottom projects on the atoms' orbitals, so much of it lies outside their spheres, which those shares don't show.", "Band gap in r²SCAN+rVV10 itself, by our DFT code in the ground state: 1.44 eV, indirect, from a point near k = (0.05, 0, 0) to the zone-boundary point k = (0, 0.5, 0)."]}, "run_times": {"this_calculation": ["VASP, PBEsol-1/2 ground state and band-edge search, with the coarser runs that choose the correction (16 atoms, 24 k-points): 12 min on 16 vCPUs (AMD EPYC)."]}}